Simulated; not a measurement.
{"material": "amorphous Co₄₈Fe₃₀P₂₂", "nominal_atomic_percent": {"Co": 48.0, "Fe": 30.0, "P": 22.0}, "how_its_cells_were_made": "The learned potential PET-OMat-S 1.0 cooled 4 melts of about 100 atoms (starting temperature 1400 to 1800 K) at 15 to 19 K/ps, with its pressure corrected to DFT's, to 45% of their starting temperature, and then to 300 K in a few ps. VASP, in r²SCAN at one k-point, with collinear spin from a ferromagnetic start, then relaxed each glass's atoms and volume at 0 K. So fast a quench leaves more disorder than a real glass has, and the composition may really crystallise or unmix.", "cell": "Number 1 of 4. One cell's values scatter about the glass's.", "atoms_in_the_cell": {"Co": 48, "Fe": 30, "P": 22}, "structure": {"method": "A learned potential's quench, relaxed in r²SCAN by VASP.", "cubic_cell_side_angstrom": 10.417, "positions_angstrom": {"Co": [[4.97, 2.12, 8.01], [1.34, 3.01, 6.57], [5.72, 0.74, 2.1], [10.08, 0.69, 0.89], [0.26, 8.18, 7.64], [3.76, 2.47, 5.63], [3.87, 10.12, 8.87], [9.63, 3.26, 0.72], [6.56, 9.67, 5.47], [5.18, 3.93, 9.77], [6.77, 7.7, 8.54], [2.65, 1.49, 7.79], [7.4, 5.54, 9.67], [0.18, 5.26, 6.7], [8.08, 3.36, 4.43], [1.82, 7.39, 5.38], [9.5, 10.17, 3.28], [3.47, 4.06, 7.58], [7.5, 1.14, 3.91], [6.06, 9.82, 8.02], [9.01, 7.54, 9.39], [2.13, 6.41, 7.59], [2.31, 9.48, 6.96], [7.74, 0.92, 7.26], [4.23, 6.79, 4.41], [7.09, 3.44, 8.08], [9.24, 8.52, 1.46], [3.18, 8.05, 0.35], [2.02, 10.17, 1.39], [0.87, 6.79, 9.77], [7.83, 6.74, 2.64], [2.7, 8.07, 2.94], [7.18, 9.22, 2.55], [4.28, 7.72, 8.32], [2.5, 4.93, 5.39], [7.4, 2.78, 1.89], [5.03, 4.55, 5.67], [0.55, 2.52, 9.05], [4.59, 8.42, 6.17], [7.25, 7.5, 0.58], [4.7, 9.44, 3.78], [6.49, 6.81, 6.02], [1.1, 4.44, 0.24], [1.84, 6.17, 1.55], [7.88, 9.84, 10.29], [5.27, 6.59, 10.15], [0.28, 4.6, 2.73], [6.34, 2.36, 5.98]], "Fe": [[0.35, 9.4, 5.26], [10.0, 1.6, 5.19], [5.54, 9.18, 10.37], [2.88, 3.07, 9.65], [8.83, 5.58, 4.73], [9.48, 4.62, 9.05], [1.47, 2.31, 1.34], [0.41, 9.23, 9.99], [4.42, 0.32, 6.44], [6.14, 5.04, 1.47], [8.45, 6.12, 7.43], [3.91, 1.23, 0.27], [5.65, 5.53, 8.0], [6.3, 1.31, 9.79], [0.28, 0.65, 7.46], [0.01, 7.31, 3.33], [8.79, 1.65, 9.27], [9.68, 2.27, 2.85], [1.64, 2.83, 3.94], [3.15, 5.61, 9.69], [1.97, 0.87, 5.41], [9.24, 3.06, 7.07], [6.33, 5.45, 3.89], [3.4, 3.88, 1.62], [5.67, 3.06, 3.62], [9.58, 6.05, 0.91], [8.34, 8.59, 6.85], [8.47, 8.16, 4.4], [5.33, 7.53, 2.1], [3.44, 1.53, 2.96]], "P": [[1.36, 4.54, 8.38], [1.71, 0.8, 9.86], [2.21, 8.27, 8.75], [10.36, 3.89, 4.98], [10.04, 7.2, 5.77], [5.29, 2.73, 1.3], [7.16, 4.54, 6.13], [1.08, 0.69, 3.16], [1.83, 6.05, 3.69], [4.09, 9.65, 1.73], [3.94, 6.05, 1.44], [8.62, 10.33, 5.35], [6.2, 7.86, 4.13], [5.37, 0.97, 4.41], [8.44, 4.61, 2.56], [9.12, 9.76, 8.54], [2.86, 9.21, 4.87], [7.59, 3.44, 10.21], [8.05, 0.67, 1.73], [1.03, 8.18, 1.43], [3.97, 6.24, 6.55], [3.67, 3.94, 3.89]]}}, "density": {"method": "The volume that VASP's r²SCAN gave after the learned potential's quench.", "known_error": "Against 31 measured amorphous metals it was 3% high on average, and its root-mean-square error in a change was 9%.", "g_per_cm3": 7.62}}